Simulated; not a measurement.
{"formula": "C32H28MnO10", "space_group": "P-1", "property": "electric field gradients and quadrupole couplings", "method": {"name": "r²SCAN+rVV10", "program": "dft", "known_error": "In our tests on 74 crystals, none a known magnet or with a U, 83 quadrupole couplings lay typically 10% from the measured ones, but small ones can be far off, and in four salts with nearly degenerate d orbitals Fe's Mössbauer splittings were mostly 1.6 to 3 times too large."}, "notes": ["The gradients are for atoms at rest. Vzz is the tensor's principal value of largest size. A coupling is the size of eQVzz/h, for the isotope's tabulated quadrupole moment Q (Stone, IAEA, INDC(NDS)-0833, 2021). A site's number counts its element's sites in the structure's order.", "The gradients are those of the magnetic state, whose order, uneven filling of the orbitals or slight distortion can give a site a gradient or an asymmetry that the structure's symmetry forbids. Where it makes a site's atoms differ, the largest is given. An NQR line leaves out the hyperfine field of that order, which would split it.", "Our tests had no ²H. Where water or a CH₃, NH₃ or NH₄ group turns, a measured coupling is an average, and can be far smaller.", "The remaining notes are on the crystal's structure and ground state.", "Without a U, the gap in r²SCAN+rVV10 of a compound with moments on an open d shell can be several times too narrow.", "r²SCAN+rVV10 can choose the wrong magnetic order, or give one to a crystal that really has none."], "caution": "Some of these results are doubtful; see the notes after them.", "structure": {"cell": {"a": 4.534, "b": 11.43, "c": 13.366, "alpha": 90.19, "beta": 96.56, "gamma": 99.38}, "sites": [["Mn", "1a", 0, 0, 0], ["H", "2i", -0.033, 0.558, 0.9075], ["H", "2i", 0.0053, 0.0622, 0.7347], ["H", "2i", 0.1532, 0.7985, 0.3962], ["H", "2i", 0.1092, 0.6933, 0.9788], ["H", "2i", 0.1763, 0.5187, 0.7628], ["H", "2i", 0.2472, 0.1781, 0.1318], ["H", "2i", 0.2343, 0.6802, 0.1576], ["H", "2i", 0.2978, 0.2376, 0.494], ["H", "2i", 0.3461, 0.6317, 0.9031], ["H", "2i", 0.2831, 0.0514, 0.4224], ["H", "2i", 0.381, 0.8453, 0.5898], ["H", "2i", 0.3979, 0.5386, 0.284], ["H", "2i", 0.4898, 0.109, 0.0937], ["H", "2i", 0.4923, 0.9679, 0.6763], ["C", "2i", 0.0101, 0.325, 0.2654], ["C", "2i", 0.0459, 0.5347, 0.6032], ["C", "2i", 0.0492, 0.2274, 0.6559], ["C", "2i", 0.0829, 0.5735, 0.706], ["C", "2i", 0.0796, 0.3914, 0.4713], ["C", "2i", 0.1161, 0.4247, 0.5741], ["C", "2i", 0.115, 0.6441, 0.9095], ["C", "2i", 0.1356, 0.1495, 0.7285], ["C", "2i", 0.1556, 0.2561, 0.3387], ["C", "2i", 0.1845, 0.2883, 0.4383], ["C", "2i", 0.2148, 0.3416, 0.6506], ["C", "2i", 0.3931, 0.1827, 0.7966], ["C", "2i", 0.4272, 0.0969, 0.3691], ["C", "2i", 0.4394, 0.7044, 0.2086], ["C", "2i", 0.47, 0.3742, 0.7201], ["C", "2i", 0.4907, 0.0966, 0.8716], ["O", "2i", -0.0111, 0.2837, 0.1694], ["O", "2i", 0.2461, 0.8811, 0.0838], ["O", "2i", 0.2604, 0.1631, 0.3002], ["O", "2i", 0.3163, 0.1487, 0.0719], ["O", "2i", 0.3027, 0.0032, 0.8844]], "relaxed_in": "r²SCAN+rVV10", "starting_structure": "a measured one from the Crystallography Open Database"}, "values": {"sites": {"Mn": {"Vzz_1e21_V_per_m2": 2.83, "asymmetry": 0.97, "isotope": "55Mn", "quadrupole_coupling_size_MHz": 22.6, "highest_NQR_line_MHz": 6.01}, "H1": {"Vzz_1e21_V_per_m2": 2.69, "asymmetry": 0.09, "isotope": "2H", "quadrupole_coupling_size_MHz": 0.186, "highest_NQR_line_MHz": 0.144}, "H2": {"Vzz_1e21_V_per_m2": 2.88, "asymmetry": 0.04, "isotope": "2H", "quadrupole_coupling_size_MHz": 0.199, "highest_NQR_line_MHz": 0.151}, "H3": {"Vzz_1e21_V_per_m2": 2.89, "asymmetry": 0.06, "isotope": "2H", "quadrupole_coupling_size_MHz": 0.2, "highest_NQR_line_MHz": 0.153}, "H4": {"Vzz_1e21_V_per_m2": 2.69, "asymmetry": 0.1, "isotope": "2H", "quadrupole_coupling_size_MHz": 0.186, "highest_NQR_line_MHz": 0.144}, "H5": {"Vzz_1e21_V_per_m2": 2.93, "asymmetry": 0.1, "isotope": "2H", "quadrupole_coupling_size_MHz": 0.202, "highest_NQR_line_MHz": 0.156}, "H6": {"Vzz_1e21_V_per_m2": 3.91, "asymmetry": 0.09, "isotope": "2H", "quadrupole_coupling_size_MHz": 0.27, "highest_NQR_line_MHz": 0.208}, "H7": {"Vzz_1e21_V_per_m2": 2.9, "asymmetry": 0.04, "isotope": "2H", "quadrupole_coupling_size_MHz": 0.2, "highest_NQR_line_MHz": 0.152}, "H8": {"Vzz_1e21_V_per_m2": 2.94, "asymmetry": 0.1, "isotope": "2H", "quadrupole_coupling_size_MHz": 0.203, "highest_NQR_line_MHz": 0.157}, "H9": {"Vzz_1e21_V_per_m2": 2.71, "asymmetry": 0.09, "isotope": "2H", "quadrupole_coupling_size_MHz": 0.187, "highest_NQR_line_MHz": 0.145}, "H10": {"Vzz_1e21_V_per_m2": 2.68, "asymmetry": 0.08, "isotope": "2H", "quadrupole_coupling_size_MHz": 0.185, "highest_NQR_line_MHz": 0.143}, "H11": {"Vzz_1e21_V_per_m2": 2.64, "asymmetry": 0.08, "isotope": "2H", "quadrupole_coupling_size_MHz": 0.183, "highest_NQR_line_MHz": 0.141}, "H12": {"Vzz_1e21_V_per_m2": 2.85, "asymmetry": 0.06, "isotope": "2H", "quadrupole_coupling_size_MHz": 0.197, "highest_NQR_line_MHz": 0.151}, "H13": {"Vzz_1e21_V_per_m2": 3.15, "asymmetry": 0.11, "isotope": "2H", "quadrupole_coupling_size_MHz": 0.217, "highest_NQR_line_MHz": 0.169}, "H14": {"Vzz_1e21_V_per_m2": 2.74, "asymmetry": 0.09, "isotope": "2H", "quadrupole_coupling_size_MHz": 0.189, "highest_NQR_line_MHz": 0.146}, "C1": {"Vzz_1e21_V_per_m2": -3.14, "asymmetry": 0.43}, "C2": {"Vzz_1e21_V_per_m2": 2.24, "asymmetry": 0.14}, "C3": {"Vzz_1e21_V_per_m2": 2.61, "asymmetry": 0.27}, "C4": {"Vzz_1e21_V_per_m2": 1.55, "asymmetry": 0.21}, "C5": {"Vzz_1e21_V_per_m2": 2.28, "asymmetry": 0.17}, "C6": {"Vzz_1e21_V_per_m2": 1.8, "asymmetry": 0.45}, "C7": {"Vzz_1e21_V_per_m2": 4.73, "asymmetry": 0.17}, "C8": {"Vzz_1e21_V_per_m2": 3.3, "asymmetry": 0.05}, "C9": {"Vzz_1e21_V_per_m2": -3.12, "asymmetry": 0.46}, "C10": {"Vzz_1e21_V_per_m2": 1.55, "asymmetry": 0.2}, "C11": {"Vzz_1e21_V_per_m2": 2.77, "asymmetry": 0.34}, "C12": {"Vzz_1e21_V_per_m2": 2.46, "asymmetry": 0.42}, "C13": {"Vzz_1e21_V_per_m2": 4.47, "asymmetry": 0.12}, "C14": {"Vzz_1e21_V_per_m2": 3.26, "asymmetry": 0.11}, "C15": {"Vzz_1e21_V_per_m2": 2.88, "asymmetry": 0.11}, "C16": {"Vzz_1e21_V_per_m2": 3.67, "asymmetry": 0.43}, "O1": {"Vzz_1e21_V_per_m2": 17.3, "asymmetry": 0.69, "isotope": "17O", "quadrupole_coupling_size_MHz": 10.7, "highest_NQR_line_MHz": 2.99}, "O2": {"Vzz_1e21_V_per_m2": -12.7, "asymmetry": 0.56, "isotope": "17O", "quadrupole_coupling_size_MHz": 7.88, "highest_NQR_line_MHz": 2.24}, "O3": {"Vzz_1e21_V_per_m2": 17.4, "asymmetry": 0.7, "isotope": "17O", "quadrupole_coupling_size_MHz": 10.8, "highest_NQR_line_MHz": 3.0}, "O4": {"Vzz_1e21_V_per_m2": -12.4, "asymmetry": 0.88, "isotope": "17O", "quadrupole_coupling_size_MHz": 7.65, "highest_NQR_line_MHz": 2.06}, "O5": {"Vzz_1e21_V_per_m2": -13.7, "asymmetry": 0.58, "isotope": "17O", "quadrupole_coupling_size_MHz": 8.48, "highest_NQR_line_MHz": 2.4}}}, "ground_state": {"method": "r²SCAN+rVV10", "program": "dft", "energy_above_hull_meV_per_atom": 194, "magnetic_order": "antiferromagnetic"}, "notes_on_the_results": {"notes": ["By Löwdin's projections, Mn's d orbitals hold 5.21 electrons, and dxy + dx²−y² − (dxz + dyz)/2 − dz² is +0.04, with z along the axis of Vzz. These counts move charge from anions to cations, so they compare only between sites with like neighbours, and to about 0.03 electron. A positive imbalance makes Vzz more positive, but uneven p orbitals, which aren't counted, often outweigh it.", "Where the asymmetry is near 1, Vzz's sign and axis say little.", "The remaining notes are on the crystal's structure and ground state.", "Its volume ends 5% smaller than in the measured structure from which it began. The calculation leaves out thermal and zero-point expansion."]}, "run_times": {"this_property": ["r²SCAN+rVV10 single point with electric field gradients (142 atoms, 32 k-points, spin-polarised): 8.2 min on 16 vCPUs (AMD EPYC).", "r²SCAN+rVV10 single point (142 atoms, 32 k-points, spin-polarised): 11 min on 16 vCPUs (AMD EPYC).", "Together these used 5.0 vCPU-hours."]}}